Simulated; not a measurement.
{"formula": "BaSeF", "space_group": "C2/m", "property": "lattice thermal conductivity", "of": {"temperature_K": 600}, "method": {"name": "the phonons' Boltzmann equation with three-phonon, four-phonon and isotope scattering, and wave-like tunnelling between branches, on forces from r²SCAN+rVV10", "program": "The DFT code, phono3py 4.13 and FourPhonon 1.3, with our own scripts for the force constants", "known_error": "In our tests near 300 K, some in PBEsol, crystals that were too anharmonic for this method or had imaginary modes came out at 0.3 to 4 times the measured value."}, "notes": ["The crystal is taken as perfectly ordered, and any mixing of its elements on one kind of site, as in a solid solution, would usually lower the conductivity, and greatly if their masses differ widely.", "Wavevectors q are in the reciprocal axes of the conventional cell.", "The remaining notes are on the crystal's structure and ground state.", "The gap in r²SCAN+rVV10 is typically 20 to 30% too narrow, by our tests."], "caution": "Some of these results are doubtful; see the notes after them.", "structure": {"cell": {"a": 6.273, "b": 6.371, "c": 7.453, "beta": 103.78}, "sites": [["Ba", "4i", 0.2073, 0, 0.8008], ["Se", "4i", 0.348, 0, 0.3702], ["F", "4g", 0, 0.238, 0]], "relaxed_in": "r²SCAN+rVV10", "starting_structure": "a calculated one, made by putting other elements into a structure from the Materials Project or the Crystallography Open Database and relaxing it with the learned potential PET-OMat"}, "values": {"conductivity_W_per_m_K": null}, "ground_state": {"method": "r²SCAN+rVV10", "program": "dft", "energy_above_hull_meV_per_atom": 0, "magnetic_order": "none"}, "notes_on_the_results": {"notes": ["The conductivity isn't settled, since in displacements as large as thermal motion's at 600 K the cubic forces are 31.8% of the harmonic ones, and we trust force constants of the lattice at rest only up to 30%. Its phonons' widths are on average 5.6% of their frequencies. The fitted force constants give no imaginary phonon.", "The solution itself came to 1.30 W/(m K), as a mean over directions. That and the figures below may be far off, and count as no values. In our tests, crystals that were too anharmonic mostly came out at 0.4 to 0.9 times their measured conductivities, but CuI at 4 times. The force constants were fitted to the forces in 244 randomly displaced supercells, with Born charges found by perturbation theory with r²SCAN.", "By direction, the solution came to 1.39 W/(m K) along a, 1.50 along b and 1.05 along c, and its principal values are 0.99, 1.40 and 1.50. The lowest lies 9° from the normal to a and b.", "The heat capacity is 1.70 MJ/(m³ K). In displacements as large as classical thermal motion's, the cubic forces are 32% of the harmonic ones. The strongest bonds set that figure, which says little of a loosely held atom. Over all the modes, most of which carry little heat, the phonons' widths are on average 5.6% of their frequencies, and would be 3.5% without four-phonon scattering. Four-phonon collisions make 18% of the scattering of those that carry the heat.", "Half of the heat is carried by phonons below 48 cm⁻¹, and nine tenths below 106, in a spectrum that reaches 326 and whose widest gap runs from 146 to 184. Half is carried by free paths of over 6.5 nm, in modes that hold 2.3% of the heat capacity. Half is carried by phonons that are faster than 1.9 km/s, and half by those that live longer than 3.4 ps. These medians follow whichever modes still carry the heat, so more scattering can raise them.", "By frequency, in steps of 25 cm⁻¹ from zero, the shares of the heat are 21, 30, 23, 14, 4, 1, 0, 0 and 2%, with 4% above 225. By branch, counted from the lowest at each wavevector, the first 6 carry 24, 23, 24, 5, 7 and 5%, and the other 12 together 13%.", "These are the 8 modes with the largest shares of the heat on this mesh of 2,178 wavevectors, each with its number of equivalent wavevectors, its frequency, speed and lifetime, and their joint share: branch 3 at q = (1/11, 1/11, 0), ×4, 27 cm⁻¹, 3.8 km/s, 20 ps, 2.1%; branch 1 at q = (1/11, 0, 0), ×2, 11 cm⁻¹, 2.1 km/s, 100 ps, 1.9%; branch 2 at q = (0, 1/11, 0), ×2, 11 cm⁻¹, 2.3 km/s, 87 ps, 1.9%; branch 3 at q = (0, 0, 1/9), ×2, 17 cm⁻¹, 3.2 km/s, 25 ps, 1.2%; branch 2 at q = (1/11, 0, −1/9), ×2, 14 cm⁻¹, 2.2 km/s, 52 ps, 1.1%; branch 3 at q = (0, 1/11, 0), ×2, 20 cm⁻¹, 4.1 km/s, 15 ps, 1.1%; branch 3 at q = (0, 1/11, 1/9), ×4, 26 cm⁻¹, 3.8 km/s, 9.8 ps, 1.0%; branch 3 at q = (1/11, 0, 0), ×2, 20 cm⁻¹, 4.0 km/s, 15 ps, 1.0%. The modes nearest Γ also stand for the longer waves that the mesh misses, so their shares, and those of the lowest frequencies, depend on the mesh. The four-phonon rates are sampled at random, so the lifetime and share of a mode that is scattered mostly that way can be far off.", "It would be 24% higher without four-phonon scattering, the same with one isotope of each element, and 1% lower by relaxation times, which treat every collision as resisting the flow. Tunnelling between modes gives 13% of it, or 0.17 W/(m K), which is left out of the shares of the heat above. Our own correction for the longest sound waves, which phono3py's mesh samples poorly, gives 7% of the conductivity. In grains of 100 nm, whose walls scatter every phonon, it is 1.12 W/(m K), or 86% as much. That includes 0.17 W/(m K) of tunnelling, which was calculated again with the walls' scattering added to the modes' widths. Of the heat in those grains, tunnelling aside, half is carried below 55 cm⁻¹ and nine tenths below 113, and the lowest three branches carry 66%. With tunnelling, the conductivity within such a grain is 1.17 W/(m K) along a, 1.31 along b and 0.92 along c. Tunnelling isn't calculated again for the mean values without four-phonon scattering and with one isotope of each element, but is held at 0.17 W/(m K).", "By the fitted force constants, the lowest optical mode at Γ is 64 cm⁻¹, moving the atoms mostly along b, with 56% of its kinetic energy on Ba and 42% on Se; and the lowest mode of the waves that double the cell, at q = (0, 0, 1/2), is 36 cm⁻¹, moving the atoms mostly along b, with 74% of its kinetic energy on Ba and 17% on Se. Under 40 cm⁻¹ the fit can be off by tens of cm⁻¹, and can hide a weak instability. A mode can be low because its atoms are heavy, so these shares needn't show which atom is held most loosely.", "At 600 K its phonons are strongly damped. Heat then also shifts their frequencies, which is left out, and can change the value by a third or more.", "A separate calculation of its harmonic spectrum, by frozen waves, found no imaginary mode at its own wavevectors."]}, "run_times": {"this_property": ["Drawing of randomly displaced supercells: 2 s on 4 vCPUs (Intel Xeon).", "r²SCAN+rVV10 single point, 244 runs: from 6 s (18 atoms, 2×2×2 k-mesh) to 21 s (30 atoms, 2×2×2 k-mesh) on 4 vCPUs (AMD EPYC), summing to 53 min.", "r²SCAN+rVV10 single point, 4 runs (30 atoms): from 7 s to 11 s (both of those: 12 k-points) on 16 vCPUs (AMD EPYC), summing to 34 s.", "r²SCAN DFPT permittivity and Born charges with their ground state (6 atoms, 120 k-points, further k-points of its own for the field's response): 13 s on 16 vCPUs (AMD EPYC).", "phono3py and FourPhonon, phonon Boltzmann transport with three-phonon scattering and randomly sampled four-phonon processes, after a fit of force constants to given forces (6 atoms, 2,178 three-phonon q-points): 8.1 min on 16 vCPUs (AMD EPYC).", "Together these used 5.9 vCPU-hours."]}}